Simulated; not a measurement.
{"formula": "K3(S2O7)(HSO4)", "space_group": "P2_1/c", "property": "refractive index and optical absorption", "method": {"name": "r²SCAN by independent particles, moved to HSE06's gap, without excitons, local fields, phonons or spin–orbit coupling", "program": "dft", "known_error": "In our tests on 54 crystals with direct gaps over 1.2 eV, it missed the refractive index measured below the gap by 3% on average, while Abbe numbers were about a quarter too high, and absorption near the edge was often only half the measured."}, "notes": ["The onsets share the error of HSE06's gap. In our tests on 19 crystals other than halides to which it gave over 6 eV, HSE06 missed the measured gap, mostly an edge of absorption, by 0.65 eV on average, and was usually too narrow.", "The remaining notes are on the crystal's structure and ground state.", "The gap in r²SCAN is typically 20 to 30% too narrow, by our tests."], "structure": {"cell": {"a": 13.286, "b": 8.186, "c": 9.678, "beta": 96.91}, "sites": [["K", "4e", 0.0609, 0.0782, 0.2685], ["K", "4e", 0.3124, 0.1147, 0.6485], ["K", "4e", 0.3305, 0.6401, 0.7904], ["H", "4e", 0.4948, 0.0896, 0.0995], ["S", "4e", 0.1019, 0.7289, 0.0112], ["S", "4e", 0.2087, 0.029, 0.947], ["S", "4e", 0.4883, 0.2493, 0.9193], ["O", "4e", 0.0012, 0.6799, 0.9516], ["O", "4e", 0.1088, 0.5931, 0.432], ["O", "4e", 0.1119, 0.7332, 0.6585], ["O", "4e", 0.1708, 0.158, 0.8528], ["O", "4e", 0.1827, 0.6265, 0.971], ["O", "4e", 0.2243, 0.075, 0.0931], ["O", "4e", 0.2908, 0.5644, 0.401], ["O", "4e", 0.3922, 0.1701, 0.3758], ["O", "4e", 0.4235, 0.6481, 0.0884], ["O", "4e", 0.4863, 0.2097, 0.0791], ["O", "4e", 0.4971, 0.0918, 0.8488]], "relaxed_in": "r²SCAN", "starting_structure": "a calculated one from the Materials Project"}, "values": {"refractive_index_at_long_wavelengths": 1.53, "electronic_permittivity": 2.35, "refractive_index_at_589_nm": 1.54, "refractive_index_at_589_nm_by_polarisation": {"nearly perpendicular to the ab plane": 1.53, "at 3° from a": 1.54, "along b": 1.55}, "birefringence_at_long_wavelengths": 0.015, "birefringence_at_589_nm": 0.016, "abbe_number": 83, "onset_of_direct_absorption_at_1_per_μm_eV": 8.57, "onset_above_band_gap_eV": 1.25, "onset_of_direct_absorption_at_10_per_μm_eV": 9.32, "direct_absorption_at_589_nm_per_μm": 0, "efficiency_of_an_ideal_solar_cell_0.5_μm_thick_by_direct_absorption_percent": 0.0}, "ground_state": {"method": "r²SCAN", "program": "dft", "energy_above_hull_meV_per_atom": 1, "magnetic_order": "none"}, "notes_on_the_results": {"notes": ["Every transition is moved up by 1.19 eV, which makes the least direct gap 7.33 eV, as in HSE06. That is also its band gap.", "The transition across r²SCAN's least direct gap, at Γ, is forbidden or nearly so: its Kane energy 2|p|²/m is under 0.01 eV. The first transition at that point whose mean Kane energy is 1 eV or more lies 1.94 eV higher.", "Direct absorption that is under 1 per μm, but can still matter in a thick piece, begins at the least direct gap of 7.33 eV.", "Some polarisation reaches 1 per μm at 8.54 eV, and at 8.80 eV all of them do, a spread of 0.26 eV. The first polarisation lies at 37° from a and the last at 37° from a, 74° apart.", "Up to 14 eV, the mean ε₂, smoothed by 0.1 eV, has a peak of 3.1 at 11.1 eV."]}, "run_times": {"this_property": ["HSE06 single point with band energies (72 atoms, 9 k-points, bands at 7 k-points): 2.5 min on 32 vCPUs (Intel Xeon).", "r²SCAN single point with independent-particle optics (72 atoms, 18 k-points, 459 bands, k·p interpolation between the k-points): 2.0 min on 16 vCPUs (Intel Xeon).", "r²SCAN single point with independent-particle optics (72 atoms, 18 k-points, 1 k-point for the optics, 149 empty bands): 32 s on 16 vCPUs (AMD EPYC).", "Together these used 2.0 vCPU-hours."]}}